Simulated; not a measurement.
{"material": "amorphous Ag₁₁Se₆₀S₂₉", "nominal_atomic_percent": {"Ag": 11.0, "S": 29.0, "Se": 60.0}, "how_its_cells_were_made": "The learned potential PET-MAD-S 1.6 cooled 6 melts of about 100 atoms (starting temperature 800 to 1000 K) at 9.2 to 11 K/ps, under 1 GPa and with its pressure corrected to DFT's, to 45% of their starting temperature, and then to 300 K in a few ps. VASP, in r²SCAN+rVV10 without spin, then relaxed each glass's atoms and volume at 0 K. The melts were cooled under a load, which was chosen to bring six trial glasses near their measured densities. So fast a quench leaves more disorder than a real glass has, and the composition may really crystallise or unmix.", "cell": "Number 3 of 6. One cell's values scatter about the glass's.", "atoms_in_the_cell": {"Ag": 10, "S": 28, "Se": 58}, "structure": {"method": "A learned potential's quench, last relaxed in r²SCAN+rVV10 by our DFT code.", "cubic_cell_side_angstrom": 13.697, "positions_angstrom": {"Ag": [[7.67, 2.35, 10.44], [3.93, 2.21, 11.52], [13.19, 8.37, 1.91], [7.36, 12.53, 9.1], [0.29, 10.95, 7.29], [2.61, 0.19, 7.47], [2.62, 11.47, 5.63], [5.46, 5.13, 11.84], [0.22, 7.65, 5.25], [10.48, 4.62, 5.46]], "S": [[6.16, 4.55, 9.49], [3.86, 8.1, 6.0], [2.48, 3.96, 10.7], [7.75, 3.13, 2.66], [10.7, 1.59, 3.91], [1.34, 10.15, 11.71], [1.67, 0.18, 2.45], [8.16, 6.52, 3.22], [1.88, 3.5, 0.51], [9.07, 10.8, 6.34], [1.34, 0.68, 12.23], [1.1, 7.57, 0.3], [12.23, 10.54, 4.76], [11.89, 8.67, 3.94], [12.4, 8.29, 10.54], [13.65, 8.57, 7.61], [13.51, 4.83, 3.37], [9.67, 12.25, 10.3], [12.97, 5.27, 5.27], [10.13, 3.56, 7.69], [10.31, 9.97, 7.7], [2.81, 8.41, 0.91], [12.92, 0.65, 7.93], [4.35, 7.05, 10.76], [0.34, 13.26, 6.54], [0.25, 1.28, 3.29], [13.56, 1.91, 11.59], [5.26, 8.7, 11.29]], "Se": [[1.64, 7.77, 8.83], [10.43, 11.72, 4.66], [7.46, 10.63, 2.93], [5.41, 5.21, 4.8], [13.11, 2.67, 7.1], [7.05, 7.82, 0.12], [5.64, 6.06, 0.57], [12.26, 5.92, 1.99], [3.86, 3.22, 1.45], [5.29, 10.27, 2.13], [2.5, 8.53, 4.31], [2.23, 13.32, 10.46], [1.84, 11.78, 3.23], [3.79, 7.17, 2.46], [6.66, 3.21, 4.61], [5.62, 0.72, 10.02], [11.29, 11.6, 8.79], [4.69, 3.89, 8.13], [11.46, 8.44, 12.62], [10.16, 0.75, 10.53], [12.5, 4.98, 12.54], [9.74, 7.08, 6.35], [2.81, 6.58, 7.22], [5.55, 11.03, 5.45], [8.92, 12.99, 0.84], [8.25, 2.54, 7.82], [8.98, 4.62, 11.21], [1.63, 11.17, 13.59], [11.9, 0.6, 2.4], [3.3, 11.35, 8.2], [8.66, 0.27, 7.09], [5.19, 1.77, 0.08], [4.99, 1.4, 7.88], [10.12, 4.56, 13.15], [0.55, 11.69, 10.28], [11.62, 1.08, 12.37], [7.3, 8.92, 10.16], [7.84, 0.16, 4.87], [11.17, 6.72, 9.71], [2.1, 5.03, 12.61], [8.08, 6.12, 7.83], [4.71, 12.31, 1.09], [9.9, 3.56, 3.12], [3.18, 4.56, 4.31], [11.67, 10.74, 12.96], [8.36, 8.12, 4.77], [2.78, 2.6, 5.58], [8.99, 10.67, 1.12], [1.64, 3.18, 7.61], [6.93, 3.26, 12.83], [13.21, 10.95, 1.07], [5.59, 10.92, 7.85], [6.77, 8.08, 8.04], [5.54, 13.33, 4.96], [9.07, 7.2, 1.36], [5.81, 11.84, 12.76], [7.6, 13.32, 12.58], [12.43, 4.74, 10.25]]}}, "density": {"method": "The volume that VASP's r²SCAN+rVV10 gave after the learned potential's quench.", "known_error": "It was about 4% under the measured density in 32 chalcogenide glasses and films.", "g_per_cm3": 4.24}, "thermal_conductivity": {"method": "Calculated by the harmonic theory of Allen and Feldman, in r²SCAN+rVV10 without spin, by our plane-wave PAW DFT code. That relaxed the cell's atoms again at its volume, to 0.003 eV/Å, and found its force constants by perturbation theory, at 420 eV and Γ. They were interpolated to 4×4×4 wavevectors. The long-ranged forces of the Born charges are left out in this cell, where the filled and empty levels at that k-point, which may be a defect's, lie within 0.5 eV, and the levels there are smeared by 0.05 eV. A mode's diffusivity sums its couplings to the others by the heat flux, and we gave that sum's delta function a Gaussian's standard deviation of 0.41 meV, which is four spacings of the lower half of the modes. The modes have Bose–Einstein statistics, and the structure is frozen at every temperature. Anharmonicity, the long free paths of sound waves, any electrons' heat and a film's interfaces are left out.", "known_error": "It usually reads low, and it failed its check on changes. For about 35 chalcogenide glasses and films at room temperature, it gave a median of about 0.75 of the measured value, and 0.6 to 1.15 for eight in ten. Most bulk selenides read about 0.7, as did Ge₂Sb₂Te₅, the best-measured film, while one laboratory's films and two Te-rich glasses mostly read high. It followed the changes among bulk Ge–Ga–Se glasses, but among like tellurides it did worse than assuming none. Other temperatures are unchecked, and many such glasses soften or crystallise below 600 K.", "at_300_k_w_per_m_k": 0.151, "along_x_y_and_z_at_300_k_w_per_m_k": [0.15, 0.149, 0.153], "by_temperature_w_per_m_k": {"100 K": 0.139, "150 K": 0.146, "200 K": 0.149, "250 K": 0.15, "300 K": 0.151, "400 K": 0.151, "500 K": 0.152, "600 K": 0.152}}, "run_times": ["r²SCAN+rVV10 relaxation, perturbation theory and Allen–Feldman sums in our DFT code (96 atoms): 2,461 s on 16 vCPUs (AMD EPYC)."]}